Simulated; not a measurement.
{"formula": "Mg4TeSe2S", "space_group": "P-4m2", "property": "vacancy", "of": {"defect": "Te vacancy", "charge": 0}, "method": {"name": "r²SCAN+rVV10 supercell, relaxed in a fixed cell", "program": "dft", "known_error": "In 25 pure metals the vacancy's energy was 0.3 eV from the measured one on average and up to 1.1 eV off, and five vacancies other than O's in compounds with a gap were 0.2 to 1.1 eV too low; no alloy or metallic compound was checked, and of magnetic compounds only two oxides, whose O vacancies were 0.3 and 0.9 eV too high."}, "notes": ["It is in a supercell of 64 atoms that repeats every 12.0 Å.", "In the compound the chemical potential of Te is at most its element's, and wherever it is lower, the vacancy costs less by as much.", "Only the neutral defect was calculated, though in a crystal with a gap a charged one may cost less.", "The values leave out spin–orbit coupling.", "The remaining notes are on the crystal's structure and ground state.", "The gap in r²SCAN+rVV10 is typically 20 to 30% too narrow, by our tests."], "structure": {"cell": {"a": 4.259, "c": 11.794}, "sites": [["Mg", "2g", 0, 0.5, 0.1467], ["Mg", "2g", 0, 0.5, 0.6077], ["Te", "1a", 0, 0, 0], ["Se", "2f", 0.5, 0.5, 0.2702], ["S", "1d", 0, 0, 0.5]], "relaxed_in": "r²SCAN+rVV10", "starting_structure": "a calculated one, made by putting other elements into a structure from the Materials Project or the Crystallography Open Database and relaxing it with the learned potential PET-OMat"}, "values": {"formation_energy_with_its_atom_put_in_its_element_eV": 3.55, "the_same_with_no_atom_moved_eV": 4.34, "element_as": "trigonal Te (space group P3_121)", "change_of_net_moment_muB": 0.0}, "ground_state": {"method": "r²SCAN+rVV10", "program": "dft", "energy_above_hull_meV_per_atom": 48, "magnetic_order": "none"}, "notes_on_the_results": {"notes": ["Relaxing moves the nearest atoms: 4 Mg by 0.43 Å inwards. The distances that shorten by 0.4 Å or more, to under 3.6 Å, are 2 Mg–Mg from 4.26 to 3.52 Å.", "The crystal's gap in r²SCAN+rVV10 is 2.55 eV, and the vacancy leaves 2.0 electrons in it, about 0.4 eV above the valence band. Its empty levels lie down to about 0.1 eV under the conduction band.", "A learned potential (PET-OMat) gave DFT its first guess, and found no other low minimum by pushing the atoms around this vacancy. From the undistorted crystal, DFT reached the same energy."]}, "run_times": {"this_property": ["The learned potential PET-OMat, relaxations of a supercell with a vacancy (63 atoms, 1 defect position): 31 s on 16 vCPUs (AMD EPYC).", "r²SCAN+rVV10 relaxation in a fixed cell, 3 runs (9 k-points): from 31 s (63 atoms, 6 steps) to 67 s (63 atoms, 4 steps) on 16 vCPUs, summing to 2.5 min.", "r²SCAN+rVV10 single point, 6 runs (63 atoms): from 23 s to 88 s (both of those: 9 k-points, spin-polarised) on 16 vCPUs, summing to 4.8 min.", "r²SCAN+rVV10 single point, 2 runs (8 atoms): 12 s (72 k-points) and 15 s (128 k-points) on 4 vCPUs (Intel Xeon).", "Together these used 2.1 vCPU-hours.", "Its runs, timed or not, include those on the perfect crystal, but not any shared ones behind its element's energy."]}}